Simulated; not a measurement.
{"title": "On ZnF₂(110), one Zn atom takes 2 CH₃COO in exchange for the surface's halide", "sort": "ligand exchange", "process": "A model of a step in thermal atomic layer etching. Materials and reagents are varied systematically, so this pair needn't be a known or workable etch.", "surface": "ZnF₂(110). The reacting atom is one of the top Zn atoms, chosen for its low coordination. It starts with 5 F as neighbours, of which no F is terminal.", "notation": "Each energy is that of its equation's right side less the left, so it's negative where energy is released. What isn't in square brackets is a gas.", "series": [{"series": "On fluorides and fluorinated surfaces, a metal atom takes 2 CH₃COO in exchange for the surface's halide", "what_changes": "the surface", "here": "ZnF₂(110)"}, {"series": "On ZnF₂(110), one Zn atom takes 2 of an anionic ligand in exchange for the surface's halide", "what_changes": "the ligand", "here": "CH₃COO"}, {"series": "On ZnF₂(110), one Zn atom takes one CH₃COO after another", "what_changes": "their number", "here": 2}, {"series": "On fluorides and fluorinated surfaces, a metal atom takes as many CH₃COO as its valence", "what_changes": "the surface", "here": "ZnF₂(110)"}], "method": {"slab": "The slab was cut from the crystal, at r²SCAN+rVV10's lattice, as a stoichiometric and nonpolar one whose ending the learned potential PET-MAD chose. Both its sides were relaxed in r²SCAN+rVV10 before its lowest atoms were held. For this record DFT relaxed all but the 40 held atoms of the slab's 144 (Zn₄₈F₉₆), in a periodic cell of 13.24 by 14.13 Å at 62° (1.65 nm²) that is 30 Å high.", "dft": "Plane-wave PAW DFT in our DFT code, with a cutoff of 570 eV (around which the plane waves fade out), the Γ point alone, Gaussian smearing of 0.02 eV and a dipole correction. Each gas is one molecule in a box, at the same cutoff. Structures were converged on r²SCAN+rVV10's own forces, to 0.03 eV/Å unless a doubt says otherwise, by our optimiser, in which a learned potential only chooses the next point. Each energy is then a single point with a search for lower electronic states, magnetic ones included. The values in HSE06-D3(BJ), rev-vdW-DF2, RPBE and ωB97M-V are such single points on r²SCAN+rVV10's structures, and not those methods' own minima or saddles. RPBE has no dispersion term, so can put a state that dispersion binds, as it does a large adsorbed molecule, far too high.", "search": "Each changed surface was searched with the potential PET-MAD-S 1.6, learned from r²SCAN without spin, with D3(BJ) added, in 144 to 624 relaxations from random starts, short hot dynamics, ligands placed anew and hops of anions. Only forms in which every ligand is whole and bonded to the reacting atom, and no other metal atom has moved by over 1.6 Å, were counted. Those counts include a deeper search, from new starts and with more moves of anions, for the surface with 2 CH₃COO on its Zn atom and 2 F fewer and the surface without its Zn atom and 2 F. The vacancy was also searched without the limit on moves. Molecules' shapes and spins were searched with the learned potential OrbMol-v2. DFT relaxed the lowest one or few of each, and its own lowest is given. A lower form may exist.", "crystal": "The bulk crystal is ZnF₂ in the space group P4_2/mnm, relaxed in r²SCAN+rVV10, with a 5×5×7 mesh of k-points."}, "known_errors": ["This sort missed our check against the temperatures at which chlorosilanes and TiCl₄ begin to etch fluoride powders, which tests only an order. Over 17 cases, the energy of an atom's whole removal from one flat face in r²SCAN+rVV10 put 28 of 38 like pairs (74%) in the measured order, where the mark was 75% and chance gives 50%. Those cases rest on seven slabs, and no other ligand or sort of surface was tested.", "A search with twice the effort and another seed led DFT to a form of one of the changed surfaces over 0.1 eV lower in 11 of 46 repeated cases (by up to 1.33 eV). Those repeats were made without any deeper search. On halides, slabs with 1.5 to 2.1 times the atoms changed 12 cases' energies by 0.076 eV on average (2.1% of their mean size), and by at most 0.22. VASP, on the same structures and where it found the same total moments, changed 26 cases' energies by 0.035 eV on average (1.3% of their mean size), and by at most 0.18. A finer k-mesh changed 24 cases' energies by 0.007 eV on average (0.2% of their mean size), and by at most 0.08.", "With two or more ligands on the atom, one search alone can miss a far lower form. ", "Molecules and crystals passed our check of the changes between like cases, against measured or tabulated enthalpies, which include the vibrations that these energies lack. r²SCAN+rVV10's mean errors, with their shares of the enthalpies' mean size, were 0.17 eV (5%) for 19 sublimations of halides, 0.10 eV (9%) for 13 gaseous dimers and adducts, 0.31 eV (33%) for 9 gas reactions that each exchange two to four F for Cl (half of it from InF₃ alone) and 0.33 eV (35%) for 4 reactions that form gaseous acetylacetonates. In the first two groups its values mostly lie above the enthalpies. On r²SCAN+rVV10's structures the four shares were 4, 8, 50 and 52% in HSE06-D3(BJ); 11, 10, 39 and 46% in rev-vdW-DF2; 43, 42, 41 and 53% in RPBE; 4, 5, 35 and 24% in ωB97M-V.", "Energies are electronic ones, extrapolated to no smearing, with no zero-point, thermal or entropy terms and no spin–orbit coupling. They hold for this slab and coverage, and the slab's size wasn't varied for this case.", "These are differences between minima. No barrier was calculated, nor any decomposition of the ligands, and each gas is the one written molecule, though some would condense or form larger ones."], "values": [{"quantity": "energy to take up the last ligand from its acid", "definition": "[the surface with 1 CH₃COO on its Zn atom and 1 F fewer] + CH₃COOH → [the surface with 2 CH₃COO on its Zn atom and 2 F fewer] + HF", "eV": {"r²SCAN+rVV10": -0.32, "HSE06-D3(BJ)": -0.2, "rev-vdW-DF2": -0.18, "RPBE": 0.62, "ωB97M-V": -0.32}, "agreement": "The 4 methods with dispersion agree on the sign, and span 0.14 eV, or 44% of r²SCAN+rVV10's value. RPBE, without dispersion, has the opposite sign to r²SCAN+rVV10."}, {"quantity": "energy for the atom to leave with its ligands", "definition": "[the surface with 2 CH₃COO on its Zn atom and 2 F fewer] → [the surface without its Zn atom and 2 F] + Zn(CH₃COO)₂", "eV": {"r²SCAN+rVV10": 4.5, "HSE06-D3(BJ)": 3.88, "rev-vdW-DF2": 3.49, "RPBE": 1.07, "ωB97M-V": 4.36}, "agreement": "The 4 methods with dispersion agree on the sign, and span 1.01 eV, or 22% of r²SCAN+rVV10's value. RPBE, without dispersion, has the same sign as r²SCAN+rVV10."}, {"quantity": "energy for the atom to leave as its plain halide", "definition": "[the starting surface] → [the surface without its Zn atom and 2 F] + ZnF₂", "eV": {"r²SCAN+rVV10": 4.03, "HSE06-D3(BJ)": 3.59, "rev-vdW-DF2": 3.09, "RPBE": 1.83, "ωB97M-V": 3.85}, "agreement": "The 4 methods with dispersion agree on the sign, and span 0.94 eV, or 23% of r²SCAN+rVV10's value. RPBE, without dispersion, has the same sign as r²SCAN+rVV10."}, {"quantity": "energy of the whole removal from this site", "definition": "[the starting surface] + 2 CH₃COOH → [the surface without its Zn atom and 2 F] + Zn(CH₃COO)₂ + 2 HF", "eV": {"r²SCAN+rVV10": 3.47, "HSE06-D3(BJ)": 3.03, "rev-vdW-DF2": 2.71, "RPBE": 1.63, "ωB97M-V": 3.3}, "agreement": "The 4 methods with dispersion agree on the sign, and span 0.76 eV, or 22% of r²SCAN+rVV10's value. RPBE, without dispersion, has the same sign as r²SCAN+rVV10."}, {"quantity": "energy of the vacancy's healing", "definition": "[the surface without its Zn atom and 2 F] → [the surface without its Zn atom and 2 F, with its other metal atoms free to change sites]", "eV": {"HSE06-D3(BJ)": -0.65, "rev-vdW-DF2": -0.64, "RPBE": -0.57, "ωB97M-V": -0.68}}, {"quantity": "energy of the whole removal from the bulk crystal", "definition": "[one Zn atom's share of the bulk crystal] + 2 CH₃COOH → Zn(CH₃COO)₂ + 2 HF", "eV": {"r²SCAN+rVV10": 2.29, "HSE06-D3(BJ)": 2.02, "rev-vdW-DF2": 1.79, "RPBE": 1.08, "ωB97M-V": 2.17}, "agreement": "The 4 methods with dispersion agree on the sign, and span 0.50 eV, or 22% of r²SCAN+rVV10's value. RPBE, without dispersion, has the same sign as r²SCAN+rVV10."}], "notes": ["In the search for the surface with 2 CH₃COO on its Zn atom and 2 F fewer, the learned potential met a form 0.20 eV below its own lowest, in which a ligand was no longer bonded to the reacting atom, and which DFT didn't calculate. That form was passed over, so the state may be metastable.", "The energies of leaving and removal are to the vacancy at the atom's own site. Adding the energy of healing gives them once its neighbours have moved."], "states": {"about": "All of these are r²SCAN+rVV10's, unless a key names another method. An atom's number is its place in the cell, and a bonded neighbour is any atom within about 1.3 times the sum of the covalent radii. A slab's gap and edges are those of the whole thin slab at its k-points, surface states and underside included, so they aren't the material's own. Where a molecule has no bound empty level, its LUMO is a state of its box. The dipole is the whole cell's, and is positive where its positive end is on top. Numbers differ from state to state. Positions are those of the reacting atom, its ligands and their bonded neighbours, or of the atoms around a vacancy, with the vacuum along +z.", "each": [{"state": "the starting surface", "formula": "Zn₄₈F₉₆", "bonded_neighbours_Å": {"Zn43": "F87 1.96, F100 2.00, F120 2.00, F97 2.00, F123 2.00"}, "bonds_that_tie_it_to_the_surface_Å": {"Zn43": [1.96, 2.0, 2.0, 2.0, 2.0]}, "bader_charges_e": {"Zn43": 1.52}, "gap_eV": {"r²SCAN+rVV10": 3.79, "HSE06-D3(BJ)": 5.55}, "band_edges_from_the_vacuum_eV": {"r²SCAN+rVV10": {"highest_filled": -8.34, "lowest_empty": -4.55}, "HSE06-D3(BJ)": {"highest_filled": -9.63, "lowest_empty": -4.08}}, "dipole_e_Å": -0.05, "positions_Å": "Zn43 9.98 6.24 13.81; F87 9.83 6.24 11.85; F97 11.22 4.68 13.87; F100 11.22 7.80 13.88; F120 8.77 4.68 14.12; F123 8.77 7.80 14.12"}, {"state": "the surface with 1 CH₃COO on its Zn atom and 1 F fewer", "formula": "Zn₄₈C₂H₃O₂F₉₅", "other_starts_relaxed_by_dft_lie_higher_by_eV": [0.11, 0.4, 0.49], "bonded_neighbours_Å": {"Zn43": "O147 1.98, F87 2.04, F122 2.06, F119 2.06, F97 2.10, F99 2.10"}, "bonds_that_tie_it_to_the_surface_Å": {"Zn43": [2.04, 2.06, 2.06, 2.1, 2.1]}, "ligands'_bonds_to_metal_atoms_Å": ["CH₃COO: O144–Zn22 2.07, O144–Zn24 2.07, O147–Zn43 1.98"], "rise_from_its_starting_place_Å": 0.15, "bader_charges_e": {"Zn43": 1.51, "O144": -1.28, "O147": -1.24, "sum over the ligands": -0.67}, "gap_eV": {"r²SCAN+rVV10": 3.82, "HSE06-D3(BJ)": 5.33}, "dipole_e_Å": 0.45}, {"state": "the surface with 2 CH₃COO on its Zn atom and 2 F fewer", "formula": "Zn₄₈C₄H₆O₄F₉₄", "other_starts_relaxed_by_dft_lie_higher_by_eV": [0.15, 0.15, 0.58], "bonded_neighbours_Å": {"Zn43": "O150 2.01, O143 2.10, F87 2.03, F119 2.06, F97 2.07, F99 2.07"}, "bonds_that_tie_it_to_the_surface_Å": {"Zn43": [2.03, 2.06, 2.07, 2.07]}, "ligands'_bonds_to_metal_atoms_Å": ["CH₃COO: O143–Zn38 2.12, O143–Zn43 2.10, O146–Zn44 2.00", "CH₃COO: O150–Zn43 2.01, O153–Zn22 2.06, O153–Zn24 2.08"], "rise_from_its_starting_place_Å": 0.14, "bader_charges_e": {"Zn43": 1.5, "O143": -1.27, "O146": -1.22, "O150": -1.25, "O153": -1.28, "sum over the ligands": -1.32}, "gap_eV": {"r²SCAN+rVV10": 3.83, "HSE06-D3(BJ)": 5.32}, "band_edges_from_the_vacuum_eV": {"r²SCAN+rVV10": {"highest_filled": -7.62, "lowest_empty": -3.79}, "HSE06-D3(BJ)": {"highest_filled": -8.64, "lowest_empty": -3.32}}, "dipole_e_Å": 0.63, "positions_Å": "Zn22 13.28 4.65 13.89; Zn24 13.32 7.83 13.82; Zn38 6.70 7.77 13.96; Zn43 10.11 6.19 13.94; Zn44 10.15 9.44 13.89; F87 9.79 6.23 11.94; F97 11.28 4.53 13.55; F99 11.31 7.83 13.52; F119 8.79 4.62 14.15; O143 8.75 7.68 14.51; C144 9.02 8.13 15.72; C145 8.35 7.53 16.90; O146 9.82 9.07 15.83; H147 7.35 7.96 16.96; H148 8.25 6.46 16.78; H149 8.90 7.79 17.80; O150 10.90 6.16 15.80; C151 12.10 6.39 16.03; C152 12.52 6.89 17.38; O153 13.04 6.26 15.15; H154 11.69 6.84 18.09; H155 13.38 6.33 17.74; H156 12.83 7.93 17.25"}, {"state": "CH₃COOH", "formula": "C₂H₄O₂", "bonded_neighbours_Å": {"H1": "O2 0.97"}, "bader_charges_e": {"H1": 0.59, "O5": -1.23}}, {"state": "HF", "formula": "HF", "bonded_neighbours_Å": {"H1": "F2 0.92"}, "bader_charges_e": {"H1": 0.72, "F2": -0.72}}, {"state": "the surface without its Zn atom and 2 F", "formula": "Zn₄₇F₉₄", "other_starts_relaxed_by_dft_lie_higher_by_eV": [0.1, 0.11], "bonded_neighbours_Å": {"F86": "Zn15 1.92, Zn17 1.93", "F96": "Zn42 1.90, Zn22 1.92", "F99": "Zn24 1.90, Zn43 1.91", "F119": "Zn42 1.91, Zn36 1.92", "Zn43": "F128 1.88, F99 1.91, F90 1.99, F124 2.08, F102 2.10", "Zn36": "F131 1.91, F119 1.92, F121 1.96, F118 2.06, F120 2.14", "Zn38": "F128 1.93, F132 1.93, F131 1.95, F123 2.15, F122 2.17, F121 2.22", "Zn22": "F127 1.92, F96 1.92, F97 1.97, F94 2.00, F95 2.18"}, "gap_eV": {"r²SCAN+rVV10": 3.79, "HSE06-D3(BJ)": 5.56}, "dipole_e_Å": 0.13, "positions_Å": "Zn22 13.20 4.50 13.74; Zn36 6.74 4.86 13.82; Zn38 6.72 7.88 14.09; Zn43 10.00 9.27 13.84; F86 9.79 6.23 11.87; F96 11.29 4.52 13.95; F99 11.41 7.98 13.91; F119 8.34 4.06 14.52"}, {"state": "Zn(CH₃COO)₂", "formula": "ZnC₄H₆O₄", "bonded_neighbours_Å": {"Zn1": "O9 2.00, O5 2.01, O2 2.01, O12 2.01, C10 2.33, C3 2.33"}, "bader_charges_e": {"Zn1": 1.33, "O2": -1.23, "O5": -1.23, "O9": -1.23, "O12": -1.23}, "homo_lumo_gap_eV": {"r²SCAN+rVV10": 6.02, "HSE06-D3(BJ)": 7.12}, "positions_Å": "Zn1 9.52 10.02 9.02; O2 9.93 8.07 8.81; C3 10.81 8.40 7.95; C4 11.61 7.36 7.24; O5 10.98 9.64 7.69; H6 11.10 7.13 6.30; H7 11.67 6.45 7.83; H8 12.60 7.74 7.00; O9 7.85 11.13 8.99; C10 8.24 11.64 10.09; C11 7.41 12.68 10.76; O12 9.34 11.26 10.59; H13 7.85 12.99 11.70; H14 6.41 12.29 10.92; H15 7.31 13.54 10.09"}, {"state": "ZnF₂", "formula": "ZnF₂", "bonded_neighbours_Å": {"Zn1": "F3 1.71, F2 1.71"}, "bader_charges_e": {"Zn1": 1.36, "F3": -0.68}}, {"state": "the surface without its Zn atom and 2 F, with its other metal atoms free to change sites", "formula": "Zn₄₇F₉₄", "other_starts_relaxed_by_dft_lie_higher_by_eV": [0.11], "bonded_neighbours_Å": {"Zn38": "F122 1.93, F86 1.97, F96 2.01, F120 2.03, F131 2.03", "F86": "Zn38 1.97, Zn15 2.03, Zn17 2.03", "F96": "Zn42 1.98, Zn38 2.01, Zn22 2.12", "F120": "Zn24 2.03, Zn43 2.03, Zn38 2.03", "Zn43": "F122 1.93, F90 1.97, F101 2.01, F120 2.03, F123 2.03", "Zn42": "F82 1.96, F96 1.98, F115 2.00, F93 2.01, F131 2.02", "Zn24": "F128 1.94, F127 1.94, F120 2.03, F98 2.03, F99 2.14, F97 2.14", "Zn36": "F119 1.88, F130 1.91, F117 2.01, F118 2.07, F131 2.07"}, "gap_eV": {"r²SCAN+rVV10": 3.79, "HSE06-D3(BJ)": 5.55}, "dipole_e_Å": 0.3}]}, "run_times": ["r²SCAN+rVV10 relaxation in our DFT code, with the learned potential PET-MAD choosing the steps, 14 runs (141 to 156 atoms): 34 to 353 s each on 16 vCPUs (AMD EPYC, Intel Xeon).", "r²SCAN+rVV10 single point in our DFT code, with a search for lower electronic states, 14 runs (141 to 156 atoms): 64 to 286 s each on 16 vCPUs (AMD EPYC, Intel Xeon, Intel Xeon 6975P-C).", "search for low forms with the learned potential PET-MAD and D3(BJ), 6 runs (141 to 156 atoms): 2,000 to 4,785 s each on 16 vCPUs (AMD EPYC, Intel Xeon).", "search for low forms with the learned potential PET-MAD and D3(BJ), 2 runs (141 to 144 atoms): 1,988 to 2,667 s each on 32 vCPUs (AMD EPYC, Intel Xeon).", "rev-vdW-DF2 single point in our DFT code, with a search for lower electronic states, 5 runs (141 to 156 atoms): 45 to 238 s each on 16 vCPUs (AMD EPYC, Intel Xeon, Intel Xeon 6975P-C).", "RPBE single point in our DFT code, with a search for lower electronic states, 5 runs (141 to 156 atoms): 33 to 143 s each on 16 vCPUs (AMD EPYC, Intel Xeon, Intel Xeon 6975P-C).", "HSE06-D3(BJ) single point in our DFT code, with a search for lower electronic states, 2 runs (141 to 144 atoms): 16 to 18 s each on one H200.", "ωB97M-V single point in our DFT code, with a search for lower electronic states, 2 runs (141 to 144 atoms): 42 to 44 s each on one H200.", "HSE06-D3(BJ) single point in our DFT code, with a search for lower electronic states, 3 runs (141 to 156 atoms): 18 to 27 s each on one H100.", "ωB97M-V single point in our DFT code, with a search for lower electronic states, 3 runs (141 to 156 atoms): 42 to 59 s each on one H100.", "search for a molecule's low forms with the learned potential OrbMol-v2, 4 runs (2 to 15 atoms): 10 to 35 s each on 8 vCPUs (AMD EPYC, Intel Xeon).", "r²SCAN+rVV10 relaxation of a molecule in our DFT code, with the learned potential OrbMol-v2 choosing the steps, 4 runs (2 to 15 atoms): 12 to 33 s each on 16 vCPUs (AMD EPYC).", "r²SCAN+rVV10 single point of a molecule in our DFT code, with a search for lower electronic states, 3 runs (2 to 8 atoms): 30 to 40 s each on 8 vCPUs (AMD EPYC).", "rev-vdW-DF2 single point of a molecule in our DFT code, with a search for lower electronic states, 3 runs (2 to 8 atoms): 16 to 25 s each on 8 vCPUs (AMD EPYC).", "RPBE single point of a molecule in our DFT code, with a search for lower electronic states, 3 runs (2 to 8 atoms): 9 to 12 s each on 8 vCPUs (AMD EPYC).", "HSE06-D3(BJ) single point of a molecule in our DFT code, with a search for lower electronic states, 3 runs (2 to 8 atoms): 19 to 28 s each on 8 vCPUs (AMD EPYC).", "ωB97M-V single point of a molecule in our DFT code, with a search for lower electronic states, 3 runs (2 to 8 atoms): 60 to 117 s each on 8 vCPUs (AMD EPYC).", "r²SCAN+rVV10 single point of a molecule in our DFT code, with a search for lower electronic states (15 atoms): 60 s on 16 vCPUs (AMD EPYC).", "rev-vdW-DF2 single point of a molecule in our DFT code, with a search for lower electronic states (15 atoms): 30 s on 16 vCPUs (AMD EPYC).", "RPBE single point of a molecule in our DFT code, with a search for lower electronic states (15 atoms): 21 s on 16 vCPUs (AMD EPYC).", "HSE06-D3(BJ) single point of a molecule in our DFT code, with a search for lower electronic states (15 atoms): 11 s on one H200.", "ωB97M-V single point of a molecule in our DFT code, with a search for lower electronic states (15 atoms): 20 s on one H200.", "r²SCAN+rVV10 single point of the bulk crystal in our DFT code, with a search for lower electronic states (6 atoms): 3 s on 16 vCPUs (AMD EPYC).", "rev-vdW-DF2 single point of the bulk crystal in our DFT code, with a search for lower electronic states (6 atoms): 4 s on 16 vCPUs (AMD EPYC).", "RPBE single point of the bulk crystal in our DFT code, with a search for lower electronic states (6 atoms): 3 s on 16 vCPUs (AMD EPYC).", "HSE06-D3(BJ) single point of the bulk crystal in our DFT code, with a search for lower electronic states (6 atoms): 47 s on 16 vCPUs (AMD EPYC).", "ωB97M-V single point of the bulk crystal in our DFT code, with a search for lower electronic states (6 atoms): 15 s on one H200."]}